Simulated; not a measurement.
{"formula": "AuGeAs", "space_group": "C2", "property": "point defect", "of": {"defect": "Si on As's site"}, "method": {"name": "HSE06 supercell at one k-point, with the atoms held where r²SCAN left them after a search in PBEsol, and corrected for its size", "program": "VASP 6.6.1, with our DFT code for the band gap and the permittivities, and pydefect 0.10.1 for the correction"}, "notes": ["Charges from +1 to −3 were calculated, in a supercell of 48 atoms whose images lie 9.8 Å apart. There, at one mean-value k-point, away from Γ, VASP relaxed 15 defect structures with PBEsol, and then, with r²SCAN, the best at each charge that the defect held. A relaxation stops, often at its first step in the second functional, once it is predicted to gain under 4 meV more in the first or 8 meV in the second, and that gain is counted. One that runs out of steps may have up to 50 meV left. The size correction (after Kumagai and Oba) uses a static permittivity of 16 to 35 by axis.", "Only the nearest neighbours are listed, so longer bonds may be left out.", "A shallow level's depth isn't the hybrid's own, since the model takes its mass and permittivity from the study in r²SCAN."], "caution": "Some of these results are doubtful; see the notes after them.", "values": {"host_band_gap_eV": 0.45, "stable_charges": [0, -1], "transition_levels": [{"charges": "0/-1", "above_valence_band_eV": 0.0, "below_conduction_band_eV": 0.45, "kind": "shallow acceptor"}]}, "structure": {"cell": {"a": 7.51, "b": 6.267, "c": 6.338, "beta": 118.85}, "sites": [["Au", "4c", 0.2486, 0, 0.2468], ["Ge", "4c", 0.1858, 0.3693, 0.0791], ["As", "4c", 0.1853, 0.1255, 0.5851]], "relaxed_in": "r²SCAN", "starting_structure": "a calculated one from the Materials Project"}, "ground_state": {"method": "r²SCAN", "program": "our DFT code", "energy_above_hull_meV_per_atom": 36, "magnetic_order": "none"}, "notes_on_the_results": {"notes": ["VASP then ran HSE06 on two of the defect's structures and on the perfect cell, with the atoms held. Those are the states that were stable in r²SCAN or might become so, and the hybrid hasn't tested any other charge. The valence-band top is the perfect cell's highest level, moved by r²SCAN's step from its k-point to the true top, and the gap of 0.5 eV is HSE06's by our DFT code. These values leave out spin–orbit coupling, which hardly changes the ground state's gap.", "As the Fermi level rises through the gap, the defect's charge goes from 0 to −1. (0/−1) is shallow: no deeper state of its hole was found, and a hydrogen-like model with a calculated band mass of 0.21 free-electron masses binds it by under 0.01 eV. No positive state was found to be stable in the gap.", "Counting from the valence-band top, the study from r²SCAN's energies, in the same gap, has (0/−1) shallow, under 0.01 eV from the valence-band top by a hydrogen-like model.", "At a charge of −1, it has 1 Ge at 2.40 Å, 1 As at 2.43 Å and 2 Au at 2.45 Å, where As had 1 As at 2.45 Å, 1 Ge at 2.46 Å and 2 Au at 2.53 Å.", "In HSE06 some of the charge is in a band at a charge of 0, so that state is left out.", "These further numbers aren't settled. A state at a charge of 0 isn't counted, since some of the charge is in a band. If it is counted, then by HSE06's own states, at 0 and −1, (0/−1) lies 0.10 eV above the valence-band top. The energy of so spread a hole depends on the cell. At its one k-point, the perfect crystal's highest filled level lies 0.19 eV below the valence-band top, and the hole gains up to 0.13 eV by exchange with itself.", "The remaining notes are on the crystal's structure and ground state.", "The crystal lies 36 meV per atom above another structure of this formula, one from our own calculations in space group Cc.", "In r²SCAN, a gap as narrow as this crystal's is often half the real one, or less."], "on_the_method": {"known_error": "Only two deep acceptors' levels were checked, which were 0.06 and 0.13 eV deeper than measured."}}, "run_times": {"this_property": ["Our DFT code, r²SCAN single point (6 atoms, 75 k-points): 8 s on 4 vCPUs (AMD EPYC).", "Our DFT code, HSE06 single point with band energies, 4 runs (6 atoms, 147 k-points): from 3.0 min (bands at 9 k-points) to 5.5 min (bands at 17 k-points) on 16 vCPUs (AMD EPYC), summing to 18 min.", "Our DFT code, r²SCAN single point with band energies (6 atoms, 144 k-points, bands at 4 k-points): 12 s on 4 vCPUs (AMD EPYC).", "Our DFT code, r²SCAN DFPT Γ-point phonons, permittivity and Born charges with their ground state (6 atoms, 300 k-points, 1,690-point k-mesh for the density and further k-points of its own for the field's response): 3.8 min on 16 vCPUs (AMD EPYC).", "pydefect, finite-size charge corrections, 15 runs: 2 to 3 s each on 4 vCPUs, summing to 33 s.", "Its runs, timed or not, include those on the perfect crystal, and the semilocal search for the defect's structures."]}}